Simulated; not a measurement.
{"formula": "EuBiW2O9", "space_group": "Pnma", "property": "relaxed structure and ground state", "method": {"name": "BLYP", "program": "dft", "in_general": "The crystal is relaxed with density functional theory in a plane-wave PAW code, using BLYP, a GGA functional, with spin. DFT starts from a learned potential's guess (PET-MAD or PET-OMat) where that lies near the starting structure, and from the starting structure too where the guess goes far. A few collinear magnetic orders are tried wherever a moment survives, and the relaxation keeps the starting symmetry unless such an order lowers it. All this is at 0 K, for perfectly ordered crystals, without zero-point energy, spin–orbit coupling, a Hubbard U or long-range dispersion forces.", "caveats": ["The ground state's runs didn't search the filling of the open d or f shell, so a state of lower energy, perhaps with a gap, may have been missed."]}, "notes": ["Eu's 4f electrons are in the valence. Functionals often place such levels poorly, and we haven't tested BLYP on them."], "caution": "Some of these results are doubtful; see the notes after them.", "structure": {"cell": {"a": 33.401, "b": 5.813, "c": 4.058}, "sites": [["Eu", "4c", 0.1681, 0.25, 0.2277], ["Bi", "4c", 0.0252, 0.25, 0.796], ["W", "4c", 0.2936, 0.25, 0.2918], ["W", "4c", 0.4199, 0.25, 0.7856], ["O", "4c", 0.2407, 0.25, 0.2214], ["O", "4c", 0.2972, 0.25, 0.7348], ["O", "4c", 0.4259, 0.25, 0.2298], ["O", "8d", 0.0299, 0.5233, 0.2283], ["O", "8d", 0.1129, 0.5072, 0.2291], ["O", "8d", 0.1798, 0.0227, 0.7235]], "relaxed_in": "BLYP", "starting_structure": "a measured one from the Crystallography Open Database", "before_relaxation": {"space_group": "Pnma", "cell": {"a": 32.295, "b": 5.652, "c": 3.985}, "sites": [["Eu", "4c", 0.1667, 0.25, 0.2364], ["Bi", "4c", 0.0276, 0.25, 0.794], ["W", "4c", 0.294, 0.25, 0.3002], ["W", "4c", 0.422, 0.25, 0.7976], ["O", "4c", 0.2414, 0.25, 0.226], ["O", "4c", 0.2984, 0.25, 0.742], ["O", "4c", 0.4269, 0.25, 0.243], ["O", "8d", 0.0281, 0.5237, 0.2357], ["O", "8d", 0.1114, 0.5047, 0.2329], ["O", "8d", 0.1788, 0.0254, 0.7294]]}}, "values": {"volume_Å3_per_atom": 15.15, "density_g_per_cm3": 7.36, "formation_energy_eV_per_atom": -2.329, "band_gap_eV": 0.0, "magnetic_order": "ferromagnetic", "net_spin_moment_μB_per_formula_unit": 6.02, "largest_atomic_spin_moment_μB": 6.0}, "measured": ["The calculation began from the structure of COD 7016236 (Li et al., Dalton Transactions, 2011, doi:10.1039/c1dt10460h)."], "notes_on_the_results": {"notes": ["Relaxed EuBiW₂O₉: space group Pnma, 52 atoms in the primitive cell, 15.15 Å³ per atom, 7.36 g/cm³", "Neighbours: Eu has 7 O at 2.37 to 2.47 Å [2 more O at 3.13 Å]. Bi has 6 O (2 at 2.27, 2 at 2.37 and 2 at 2.80 Å) [2 more O at 3.34 Å]. W1 has 5 O (4 at 1.79 to 1.84 and 1 at 2.26 Å) [WO₅ trigonal bipyramid]. W2 has 6 O (3 at 1.80 to 1.81 and 3 at 2.14 to 2.26 Å) [WO₆ octahedron, uneven bonds, angles 76 to 103°]. O1 and O5 have 1 W at 1.79 to 1.80 Å and 1 Eu at 2.37 to 2.43 Å. O2 and O3 have 2 W (1 at 1.80 to 1.81 and 1 at 2.26 Å) (169 to 173° apart). O4 has 1 W at 2.14 Å and 3 Bi (1 at 2.27, 1 at 2.37 and 1 at 2.80 Å). O6 has 1 W at 1.84 Å and 2 Eu at 2.44 and 2.47 Å. The shortest Bi–W distance is 3.53 Å, Eu–W 3.64 Å and Bi–Bi 3.75 Å.", "DFT ends in this structure both from the starting structure and from a learned potential's guess.", "Formation energy: −2.329 eV per atom, from bcc Eu (space group Im-3m, antiferromagnetic in BLYP), rhombohedral Bi (space group R-3m), bcc W (space group Im-3m) and O₂ molecules.", "A moment of about 6 μB marks Eu as trivalent, or nearly so. The real trivalent ion has no moment in its ground state, since its orbital moment, which is left out here, cancels its spin. Functionals also tend to put its one empty majority-spin 4f level too low, which can make a gap far too narrow.", "Magnetism: undecided, since the lowest states are too close to rank with confidence. One has opposed spins and no net moment, and the results here are for another, which is ferromagnetic, with a net moment of 6.02 μB per formula unit (μ₀M = 0.356 T). The moments within atomic spheres, whose radii are about 0.4 of each atom's shortest bond and so grow with it, are Eu 6.00, O6 −0.03 μB.", "This is the lowest state found from 13 collinear starts. On the structure relaxed from parallel spins, rougher runs with fewer k-points give the states these energies in meV per Eu, by the share of Eu–Eu pairs that are opposed: parallel, 0; none at 4.06 Å, none at 5.81 Å, none at 6.52 Å and all at 11.74 Å, +0.2; none at 4.06 Å, none at 5.81 Å, all at 6.52 Å and none at 11.74 Å, +0.8; none at 4.06 Å, none at 5.81 Å, all at 6.52 Å and all at 11.74 Å, +1.0; all at 4.06 Å, all at 5.81 Å, half at 6.52 Å and half at 11.74 Å, +3.5. With the full k-points, and relaxed only where that promised a gain, the best other state lies 0.1 meV per Eu higher. The list leaves out further states, from +1.7 up.", "Band gap (BLYP): none, or under 0.05 eV. Its Fermi level lies about 0.2 eV below a gap of about 2.7 eV, with 4 holes between them for every 52 atoms. The density of states at the Fermi level, averaged over about 0.1 eV, is 0.39 per eV per atom. Its spin polarisation is 71%, in favour of the majority spin. It is on the verge of being a half-metal, and isn't counted as one: the minority spin has a gap of 2.95 eV, with the Fermi level within 0.05 eV of its lower edge."], "on_the_method": {"caveats": ["A moment of about 6 μB marks Eu as trivalent, or nearly so. The real trivalent ion has no moment in its ground state, since its orbital moment, which is left out here, cancels its spin. Functionals also tend to put its one empty majority-spin 4f level too low, which can make a gap far too narrow."]}}, "run_times": {"this_calculation": ["The learned potential PET-OMat, first guess at the structure, which DFT may not use (52 atoms): 15 s on 4 vCPUs (AMD EPYC).", "BLYP single point, 21 runs (spin-polarised): from 17 s (52 atoms, 35 k-points, light settings) to 4.7 min (104 atoms, 60 k-points) on 16 vCPUs, summing to 26 min.", "BLYP relaxation, 3 runs (52 atoms, spin-polarised): from 27 s (35 k-points, 2 steps) to 3.0 min (60 k-points, 7 steps) on 16 vCPUs (AMD EPYC), summing to 4.2 min.", "BLYP single point with band energies, 2 runs (52 atoms, 120 k-points, spin-polarised): 75 s (bands at 22 k-points) and 2.2 min (bands at 103 k-points) on 16 vCPUs (AMD EPYC).", "Together these used 8.9 vCPU-hours."]}}